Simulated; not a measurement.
{"formula": "Sr3Ca7Ga4", "space_group": "C2/m", "property": "Bader charges", "method": {"name": "r²SCAN, with Bader's analysis of the density", "program": "our DFT code", "known_error": "In our tests on over 100 crystals, our DFT code's and VASP's mean charges of an element differed by 0.01 e in the median, and by about 0.3 e at most, in perchlorates, where our DFT code's match a calculation with all the electrons."}, "notes": ["Sites are numbered by element in the order of the structure's list, and are given only where an element's atoms differ by 0.05 e or more.", "A Bader charge is not an oxidation state: in a salt it's usually smaller, and in an alloy it also counts how the atoms share the space.", "Our own script averages the atoms' charges, and gives any maximum of the density on a bond between two like atoms of a non-metal or metalloid to those atoms."], "caution": "Some of these results are doubtful; see the notes after them.", "values": {"mean_charges_e": null}, "structure": {"cell": {"a": 18.475, "b": 5.265, "c": 12.217, "beta": 127.47}, "sites": [["Sr", "2a", 0, 0, 0], ["Sr", "4i", 0.307, 0, 0.2885], ["Ca", "2c", 0, 0, 0.5], ["Ca", "4i", 0.1698, 0, 0.4097], ["Ca", "4i", 0.3063, 0, 0.9649], ["Ca", "4i", 0.4869, 0, 0.7232], ["Ga", "4i", 0.0983, 0, 0.824], ["Ga", "4i", 0.3197, 0, 0.7248]], "relaxed_in": "r²SCAN", "starting_structure": "a calculated one from the Alexandria database"}, "ground_state": {"method": "r²SCAN", "program": "our DFT code", "energy_above_hull_meV_per_atom": 59, "magnetic_order": "ferrimagnetic"}, "notes_on_the_results": {"notes": ["A run for this analysis departs from the ground state's: a moment differs by 0.46 μB. So one of the two isn't converged, or they are in different states. For that reason its figures, which follow, don't count as the crystal's values.", "Bader charges, in e, as each element's mean: Sr +1.21, Ca +1.08 and Ga −2.79.", "Where an element's atoms differ, their charges by site are: Sr1 +1.32, Sr2 +1.16, Ca1 +0.57, Ca2 +1.17, Ca3 +1.20, Ca4 +1.11, Ga1 −2.92 and Ga2 −2.66.", "The atoms' regions have mean volumes, in Å³, of: Sr 25.9, Ca 21.1 and Ga 61.5.", "The remaining notes are on the crystal's structure and ground state.", "DFT often gives a metal weak moments that the real one lacks, so this one's may not be real."]}, "run_times": {"this_property": ["Our DFT code, r²SCAN single point with Bader charges, 2 runs (14 atoms, 192 k-points, spin-polarised): 1.9 to 3.5 min each on 16 vCPUs."]}}